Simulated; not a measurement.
{"formula": "CeWO5", "space_group": "C2/c", "property": "refractive index and optical absorption", "method": {"name": "r²SCAN by independent particles, moved to HSE06's gap, without excitons, local fields, phonons or spin–orbit coupling", "program": "dft", "known_error": "In our tests on 54 crystals with direct gaps over 1.2 eV, it missed the refractive index measured below the gap by 3% on average, while Abbe numbers were about a quarter too high, and absorption near the edge was often only half the measured."}, "notes": ["If p, d or f levels of W form a band edge, spin–orbit coupling mixes them, which can brighten a weak or forbidden transition, though not one that parity forbids, and can shrink the spread between polarisations. r²SCAN misplaces the f levels of Ce, so the transitions from or to them are unreliable.", "The onsets share the error of HSE06's gap. In our three tests on gaps that end in an empty f level, HSE06 without spin–orbit coupling lay 0 to 1.1 eV above the measured optical gap.", "The remaining notes are on the crystal's structure and ground state.", "The gap in r²SCAN is typically 20 to 30% too narrow, by our tests."], "values": {"refractive_index_at_long_wavelengths": 2.36, "electronic_permittivity": 5.55, "refractive_index_at_589_nm": 2.5, "refractive_index_at_589_nm_by_polarisation": {"along c": 2.33, "along b": 2.42, "perpendicular to the bc plane": 2.72}, "birefringence_at_long_wavelengths": 0.331, "birefringence_at_589_nm": 0.389, "abbe_number": 12, "onset_of_direct_absorption_at_1_per_μm_eV": 3.07, "onset_above_band_gap_eV": 0.3, "onset_of_direct_absorption_at_10_per_μm_eV": 3.57, "direct_absorption_at_589_nm_per_μm": 0, "efficiency_of_an_ideal_solar_cell_0.5_μm_thick_by_direct_absorption_percent": 3.5}, "structure": {"cell": {"a": 8.891, "b": 6.465, "c": 7.587, "beta": 115.34}, "sites": [["Ce", "4e", 0, 0.4542, 0.25], ["W", "4a", 0, 0, 0], ["O", "4e", 0, 0.0645, 0.25], ["O", "8f", 0.0097, 0.2911, 0.969], ["O", "8f", 0.2336, 0.0161, 0.6196]], "relaxed_in": "r²SCAN", "starting_structure": "a calculated one from the Alexandria database"}, "ground_state": {"method": "r²SCAN", "program": "dft", "energy_above_hull_meV_per_atom": 66, "magnetic_order": "none"}, "notes_on_the_results": {"notes": ["Every transition is moved up by 1.25 eV, which makes the least direct gap 2.78 eV, as in HSE06. That is also its band gap, to within 0.02 eV.", "The transition across r²SCAN's least direct gap, at Γ, is forbidden or nearly so: its Kane energy 2|p|²/m is under 0.01 eV. The first transition at that point whose mean Kane energy is 1 eV or more lies 1.16 eV higher.", "Some polarisation reaches 1 per μm at 3.04 eV, and at 3.20 eV all of them do, a spread of 0.16 eV. The first polarisation lies at 3° from c and the last perpendicular to the bc plane, 90° apart.", "Up to 10 eV, the mean ε₂, smoothed by 0.1 eV, has peaks of 6.8 at 4.3 eV and 8.8 at 5.9 eV.", "Sunlight (AM1.5G) offers 3.4 mA/cm² above the band gap of 2.76 eV, of which a film 500 nm thick on a mirror, with no reflection at its front, absorbs 1.6. With only the radiative loss of a perfect absorber with that gap, a film's efficiency would be 3.5%."]}, "run_times": {"this_property": ["HSE06 single point with band energies (14 atoms, 60 k-points, bands at 4 k-points): 2.1 min on 16 vCPUs (Intel Xeon).", "r²SCAN single point with independent-particle optics (14 atoms, 100 k-points, 133 bands, k·p interpolation between the k-points): 94 s on 4 vCPUs (Intel Xeon).", "r²SCAN single point with independent-particle optics (14 atoms, 100 k-points, 1 k-point for the optics, 55 empty bands): 34 s on 4 vCPUs (Intel Xeon).", "Together these used 42 vCPU-minutes."]}}